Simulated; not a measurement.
{"material": "amorphous SiO₂/largely crystalline HfO₂ with an oxide layer of Ce, at 10.9×10¹⁴ cations/cm²", "family": "thinner and thicker dipole layers between amorphous silica and largely crystalline hafnia", "design": {"dopant": "Ce", "codopant": null, "share": 50, "cations": 12}, "added_cations_1e14_per_cm2": {"Ce": 10.88}, "method": "Learned potentials made this structure. NEP89 quenched the two films, and PET-MAD relaxed them, and then, with every mass set to 25 u, melted the middle of the stack at 5000 K, held it at 3200 K for 4.5 ps, cooled it to 1400 K in 9 ps and then to 100 K, and relaxed it. r²SCAN at 500 eV (PAW, Γ point, dipole correction) then relaxed it for up to 12 steps, towards 0.12 eV/Å. Atoms tagged 0 stayed where the potentials put them, and those tagged 2 moved as one body. The undoped stacks' and crystalline oxides' values were calculated beforehand in the DFT code, with the same PAW files. A threshold shift is the vacuum step of a blank, which is the same stack with a layer of HfO₂, less this stack's. The blank's layer has as many cations as this one. What HSE06 adds to the blank is taken from a blank with eight. No cell was tested for whether bonds still join the silica to the hafnia.", "check_against_measurements": "At this dose the method failed its check. With La, Al and Y, mean shifts from the blank were 0.37 V off, where predicting no shift gives 0.29, though the three came out in the measured order. From the stack with no layer, which wasn't the check's zero, they were 0.20 V off. The measured values were interpolated or scaled from other doses, and the other elements and quantities are unchecked at this one. No measured shift was compared for Ce.", "limits": "There is no silicon channel, gate metal or fixed charge, and the layer was put at the interface by hand. The potentials have no explicit long-range electrostatics. PET-MAD's energies favour large dipoles more than r²SCAN's do, so it probably exaggerates differences between layers. The slab's free faces can set its gap. The melt's height is fixed by an assumed volume for each oxide, which the added thickness mostly repeats.", "note": "This is one small glass. Its step scatters from glass to glass by 0.6 to 1.2 V, depending on the layer, so only the mean of many is a prediction. A state's shares are as the DFT code divides it among the atoms, and another division would give other shares.", "zero_of_the_shifts": "The blank only adds HfO₂ to HfO₂, which should shift nothing, yet its vacuum step lies 0.41 ± 0.05 V from that of the stack with no layer, for an unknown cause. So the zero of these shifts is unsure by about that much, and those from the blank were mostly more negative than the measured ones.", "threshold_shift_of_all_cells_V": {"mean": -0.742, "standard_error": 0.063, "cells": 125, "mean_from_the_stack_with_no_layer": -0.341}, "r2SCAN": {"vacuum_step_hafnia_less_silica_eV": -1.442, "slab_gap_eV": 1.426, "highest_filled_state_shares": {"O": 0.92, "Si": 0.0, "Hf": 0.05, "Ce": 0.03}, "lowest_empty_state_shares": {"O": 0.03, "Si": 0.0, "Hf": 0.0, "Ce": 0.97}, "threshold_shift_V": -0.301, "largest_force_left_eV_per_angstrom": 0.113, "dopants": {"Ce": {"effective_coordination_number": 5.34, "oxygen_bond_angstrom": 2.251, "share_of_its_oxygens_on_Si": 0.26, "share_of_its_oxygens_on_Hf": 0.45}}, "Si_O_Si_bridges": 43, "oxygens_on_one_Si": 10, "O_O_bonds": 0}, "structure_from_the_learned_potentials": {"cell_angstrom": [10.5, 10.5, 31.0], "elements": "O O O O Si O O Si Si Si O O Si O O O O Si Si O O O O O Si Si O Si O O O O O Si Si Si O Si Si Si Si O O O O O O Si O O O O O O O O O O Si Si Si O O Si O O Si O O O Si O O O O O Hf O O Hf O O O O Hf O O O O O O O Hf O Hf O Hf O O Hf O O Hf Hf Hf Hf O Hf Hf O O Hf O O Hf O O O O O O Hf Hf O Hf O O O O O Hf Hf Hf O O Hf O Hf O O Hf O O O Ce Ce Ce O O O O O O Ce Ce Ce O O O Ce O O Ce Ce Ce Ce O O O O O O O O O O O Ce O O", "tags": "101101000001100010010001011001010111111110001101100101011110111010010001211112222122122111112211122211121112211212122121211121121212222212211222111111111111111111111111111111111111", "positions_angstrom": [[2.092, 8.252, 9.54], [8.428, 9.501, 7.389], [1.176, 2.758, 9.638], [0.303, 0.523, 12.838], [6.46, 1.243, 5.912], [5.539, 2.467, 20.181], [7.334, 5.438, 5.629], [0.918, 10.482, 6.426], [5.293, 10.36, 8.157], [8.407, 6.592, 6.088], [3.147, 2.494, 5.995], [0.404, 2.208, 15.09], [8.829, 8.989, 10.468], [2.041, 4.934, 5.966], [6.105, 4.55, 7.879], [6.341, 0.931, 7.505], [5.235, 0.067, 9.753], [0.314, 2.493, 8.239], [7.405, 8.448, 8.084], [1.036, 0.023, 10.23], [0.814, 1.424, 7.149], [8.409, 8.034, 5.257], [5.873, 8.886, 7.696], [3.09, 6.056, 9.781], [0.693, 5.272, 6.833], [2.773, 9.663, 15.434], [1.762, 8.39, 15.288], [3.574, 0.929, 6.041], [9.287, 2.164, 8.632], [4.767, 2.621, 9.554], [3.861, 0.274, 7.516], [2.303, 9.329, 12.269], [2.281, 0.068, 5.528], [0.922, 9.282, 9.216], [0.47, 0.685, 14.477], [10.128, 6.678, 11.907], [2.987, 4.016, 11.241], [1.68, 6.696, 9.484], [8.634, 1.677, 10.09], [9.568, 3.743, 12.356], [1.523, 0.16, 11.8], [7.872, 6.982, 7.58], [10.147, 10.115, 5.478], [5.003, 0.852, 5.242], [9.15, 8.024, 11.766], [10.01, 8.562, 9.464], [0.218, 3.897, 7.498], [5.571, 1.527, 10.452], [0.741, 3.582, 12.314], [9.927, 5.966, 6.062], [1.153, 6.205, 8.061], [8.83, 3.416, 13.739], [7.592, 0.254, 5.252], [0.736, 7.035, 19.692], [3.555, 4.084, 8.006], [7.076, 1.917, 10.033], [4.049, 6.284, 12.267], [5.232, 5.012, 10.238], [1.781, 2.97, 11.152], [6.264, 4.364, 6.247], [3.852, 5.35, 11.0], [8.835, 0.112, 10.594], [0.628, 6.375, 10.667], [4.898, 4.13, 8.92], [9.188, 2.709, 11.188], [6.743, 2.852, 5.798], [3.355, 4.049, 6.38], [0.544, 6.947, 13.234], [0.94, 9.397, 7.63], [4.732, 4.597, 5.692], [8.635, 9.6, 5.78], [7.479, 8.529, 9.705], [4.381, 9.536, 23.942], [3.111, 5.852, 14.955], [5.832, 7.75, 21.794], [5.652, 0.764, 21.981], [6.966, 2.5, 21.648], [7.15, 0.79, 25.702], [1.852, 9.534, 23.736], [0.61, 2.536, 25.324], [7.15, 7.792, 25.714], [5.809, 6.011, 19.853], [7.15, 4.285, 25.708], [4.707, 4.29, 25.75], [1.744, 9.342, 21.681], [4.706, 7.784, 25.753], [4.386, 2.538, 23.937], [8.268, 7.825, 22.168], [4.494, 7.959, 18.291], [8.277, 4.226, 22.047], [3.006, 4.318, 22.003], [8.277, 9.379, 20.092], [5.855, 2.537, 25.331], [9.628, 9.536, 23.945], [9.563, 4.148, 20.31], [8.064, 2.772, 19.871], [4.298, 0.776, 20.477], [4.708, 0.789, 25.753], [7.101, 6.045, 23.753], [5.854, 9.536, 25.334], [8.576, 6.123, 20.234], [2.986, 2.522, 20.112], [6.94, 9.606, 21.619], [0.605, 6.037, 25.327], [1.605, 2.777, 21.61], [9.586, 7.928, 20.618], [8.197, 0.817, 22.05], [3.267, 7.787, 24.222], [5.85, 6.038, 25.334], [0.305, 9.648, 20.299], [4.131, 9.284, 14.65], [8.514, 7.788, 24.235], [5.812, 1.149, 15.856], [7.1, 9.538, 23.749], [6.988, 6.02, 21.598], [4.384, 6.039, 23.934], [9.962, 4.29, 25.755], [4.438, 1.007, 18.423], [1.903, 7.79, 25.7], [2.681, 0.773, 21.999], [9.63, 6.04, 23.941], [1.646, 5.993, 21.42], [4.461, 7.738, 20.313], [3.708, 3.231, 13.7], [3.27, 4.288, 24.219], [5.781, 4.343, 21.837], [0.492, 7.702, 22.068], [1.857, 2.539, 23.736], [3.053, 7.754, 22.007], [1.903, 4.284, 25.693], [4.424, 4.292, 20.329], [3.272, 0.787, 24.219], [8.518, 4.289, 24.234], [9.963, 0.788, 25.753], [9.633, 2.54, 23.941], [0.608, 9.534, 25.326], [3.277, 6.025, 20.072], [8.52, 0.788, 24.231], [1.903, 0.785, 25.69], [7.115, 0.56, 18.395], [0.716, 5.632, 17.936], [1.854, 6.043, 23.74], [9.961, 7.785, 25.758], [7.105, 2.543, 23.747], [9.988, 7.729, 15.249], [6.396, 2.469, 17.839], [9.107, 3.655, 15.898], [2.195, 7.008, 17.524], [8.407, 6.459, 15.593], [5.775, 6.469, 16.479], [9.398, 4.751, 18.194], [9.253, 5.323, 12.036], [0.756, 0.537, 18.096], [2.878, 7.569, 13.441], [1.478, 8.926, 18.259], [2.566, 2.123, 17.81], [3.343, 2.349, 15.99], [4.56, 3.959, 18.286], [5.372, 1.435, 12.048], [4.015, 5.905, 17.195], [2.122, 0.422, 14.645], [10.107, 10.006, 15.164], [7.59, 6.396, 17.594], [4.646, 1.469, 14.131], [9.271, 0.832, 19.149], [2.087, 3.982, 14.826], [0.39, 4.439, 21.998], [1.034, 4.58, 19.714], [3.02, 10.003, 16.983], [7.312, 8.463, 17.506], [7.112, 4.153, 16.784], [0.269, 5.198, 15.787], [2.111, 4.264, 17.216], [0.022, 2.219, 20.515], [10.13, 7.553, 17.409], [2.372, 1.555, 11.708], [5.514, 9.602, 20.068], [5.611, 9.648, 17.495], [2.978, 9.442, 20.062], [8.816, 2.109, 17.289]]}, "structure_after_r2SCAN": {"cell_angstrom": [10.5, 10.5, 31.0], "elements": "O O O O Si O O Si Si Si O O Si O O O O Si Si O O O O O Si Si O Si O O O O O Si Si Si O Si Si Si Si O O O O O O Si O O O O O O O O O O Si Si Si O O Si O O Si O O O Si O O O O O Hf O O Hf O O O O Hf O O O O O O O Hf O Hf O Hf O O Hf O O Hf Hf Hf Hf O Hf Hf O O Hf O O Hf O O O O O O Hf Hf O Hf O O O O O Hf Hf Hf O O Hf O Hf O O Hf O O O Ce Ce Ce O O O O O O Ce Ce Ce O O O Ce O O Ce Ce Ce Ce O O O O O O O O O O O Ce O O", "tags": "101101000001100010010001011001010111111110001101100101011110111010010001211112222122122111112211122211121112211212122121211121121212222212211222111111111111111111111111111111111111", "positions_angstrom": [[2.126, 8.324, 9.522], [8.428, 9.501, 7.389], [1.167, 2.789, 9.625], [0.256, 0.7, 12.752], [6.46, 1.243, 5.912], [5.367, 2.694, 20.056], [7.334, 5.438, 5.629], [0.918, 10.482, 6.426], [5.293, 10.36, 8.157], [8.407, 6.592, 6.088], [3.147, 2.494, 5.995], [0.329, 2.389, 15.02], [8.841, 9.026, 10.46], [2.041, 4.934, 5.966], [6.105, 4.55, 7.879], [6.341, 0.931, 7.505], [5.236, 0.07, 9.755], [0.314, 2.493, 8.239], [7.405, 8.448, 8.084], [1.031, 0.106, 10.187], [0.814, 1.424, 7.149], [8.409, 8.034, 5.257], [5.873, 8.886, 7.696], [3.215, 6.178, 9.658], [0.693, 5.272, 6.833], [2.687, 9.844, 15.337], [1.679, 8.582, 15.174], [3.574, 0.929, 6.041], [9.287, 2.164, 8.632], [4.742, 2.625, 9.55], [3.861, 0.274, 7.516], [2.255, 9.468, 12.254], [2.281, 0.068, 5.528], [0.934, 9.331, 9.213], [0.402, 0.88, 14.389], [10.196, 6.732, 11.844], [2.93, 4.169, 11.134], [1.761, 6.757, 9.427], [8.62, 1.7, 10.075], [9.565, 3.836, 12.256], [1.495, 0.292, 11.754], [7.872, 6.982, 7.58], [10.147, 10.115, 5.478], [5.003, 0.852, 5.242], [9.21, 8.08, 11.766], [10.034, 8.596, 9.476], [0.218, 3.897, 7.498], [5.556, 1.538, 10.433], [0.734, 3.664, 12.269], [9.927, 5.966, 6.062], [1.153, 6.205, 8.061], [8.826, 3.582, 13.645], [7.592, 0.254, 5.252], [0.576, 7.224, 19.538], [3.555, 4.084, 8.006], [7.062, 1.936, 10.034], [4.028, 6.4, 12.191], [5.26, 5.0, 10.244], [1.785, 3.068, 11.105], [6.264, 4.364, 6.247], [3.878, 5.452, 10.925], [8.825, 0.143, 10.597], [0.77, 6.444, 10.67], [4.898, 4.13, 8.92], [9.174, 2.757, 11.148], [6.743, 2.852, 5.798], [3.355, 4.049, 6.38], [0.571, 6.968, 13.203], [0.94, 9.397, 7.63], [4.732, 4.597, 5.692], [8.635, 9.6, 5.78], [7.501, 8.533, 9.707], [4.238, 9.759, 23.771], [3.041, 6.061, 14.872], [5.683, 7.964, 21.629], [5.507, 0.985, 21.834], [6.817, 2.723, 21.492], [7.007, 1.013, 25.531], [1.709, 9.757, 23.565], [0.467, 2.76, 25.153], [7.006, 8.015, 25.542], [5.66, 6.206, 19.716], [7.006, 4.508, 25.537], [4.563, 4.513, 25.579], [1.599, 9.557, 21.506], [4.563, 8.007, 25.582], [4.242, 2.762, 23.766], [8.117, 8.046, 22.003], [4.512, 8.127, 18.113], [8.134, 4.449, 21.874], [2.855, 4.538, 21.83], [8.108, 9.546, 19.909], [5.712, 2.76, 25.16], [9.485, 9.759, 23.774], [9.405, 4.38, 20.149], [7.888, 3.03, 19.701], [4.155, 0.999, 20.338], [4.564, 1.012, 25.582], [6.958, 6.268, 23.582], [5.71, 9.759, 25.163], [8.419, 6.348, 20.058], [2.821, 2.733, 19.934], [6.789, 9.82, 21.451], [0.461, 6.26, 25.156], [1.445, 3.017, 21.432], [9.435, 8.131, 20.478], [8.06, 1.034, 21.839], [3.123, 8.01, 24.051], [5.706, 6.261, 25.163], [0.148, 9.84, 20.119], [4.082, 9.474, 14.625], [8.37, 8.011, 24.064], [5.715, 1.342, 15.814], [6.956, 9.761, 23.578], [6.842, 6.238, 21.44], [4.24, 6.262, 23.763], [9.819, 4.514, 25.584], [4.296, 1.242, 18.274], [1.76, 8.013, 25.529], [2.543, 0.98, 21.814], [9.486, 6.263, 23.77], [1.506, 6.22, 21.266], [4.325, 7.957, 20.143], [3.627, 3.447, 13.575], [3.126, 4.511, 24.048], [5.63, 4.567, 21.706], [0.348, 7.926, 21.915], [1.713, 2.762, 23.565], [2.911, 7.988, 21.832], [1.76, 4.507, 25.522], [4.283, 4.526, 20.202], [3.128, 1.01, 24.048], [8.374, 4.512, 24.062], [9.82, 1.011, 25.582], [9.489, 2.764, 23.77], [0.465, 9.757, 25.155], [3.13, 6.25, 19.896], [8.377, 1.011, 24.06], [1.76, 1.008, 25.519], [6.96, 0.791, 18.319], [0.633, 5.831, 17.811], [1.71, 6.266, 23.569], [9.817, 8.008, 25.586], [6.962, 2.766, 23.576], [9.898, 7.929, 15.072], [6.238, 2.722, 17.736], [9.0, 3.888, 15.792], [2.099, 7.221, 17.416], [8.383, 6.576, 15.417], [5.675, 6.662, 16.228], [9.288, 4.993, 18.037], [9.28, 5.402, 11.876], [0.639, 0.772, 17.962], [2.885, 7.692, 13.38], [1.3, 9.138, 18.102], [2.411, 2.286, 17.678], [3.242, 2.573, 15.841], [4.479, 4.206, 18.153], [5.341, 1.473, 12.028], [3.939, 6.119, 17.063], [2.054, 0.613, 14.548], [10.027, 10.212, 15.075], [7.468, 6.654, 17.392], [4.508, 1.656, 14.036], [9.098, 1.054, 19.014], [1.97, 4.168, 14.705], [0.233, 4.677, 21.837], [0.916, 4.765, 19.578], [2.886, 10.211, 16.883], [7.265, 8.733, 17.134], [7.016, 4.385, 16.643], [0.215, 5.376, 15.679], [2.01, 4.442, 17.106], [-0.144, 2.446, 20.354], [10.027, 7.782, 17.23], [2.39, 1.661, 11.684], [5.345, 9.828, 19.93], [5.524, 9.903, 17.308], [2.81, 9.626, 19.849], [8.733, 2.309, 17.212]]}, "run_times": ["melt and quench of 2 cells with the learned potential PET-MAD, 64 runs (180 atoms): 2,544 to 5,465 s each on 4 vCPUs (AMD EPYC, Intel Xeon).", "r²SCAN relaxation, 127 runs (180 atoms): 558 to 12,392 s each on 16 vCPUs (AMD EPYC, Intel Xeon).", "HSE06 single point, 4 runs (180 atoms): 775 to 987 s each on 16 vCPUs (AMD EPYC, Intel Xeon)."]}